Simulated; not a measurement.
{"formula": "CuC4ONH7Cl", "space_group": "C2/m", "property": "surface energy and band edges", "of": {"face": "(1 1 0)", "termination": "O, with H at 0.45 Å beneath it as cut"}, "method": {"name": "r²SCAN+rVV10 on a slab, with HSE06 for the band edges that are marked so", "program": "dft", "known_error": "In our tests on ten faces, ionisation energies were on average 0.4 eV off in HSE06 and 0.8 in r²SCAN, and up to 1.1 and 1.7 too low (MgO), and seven faces' affinities 0.3 and 0.4 eV off on average, and up to 0.9 and 1.2; the surface energy is untested."}, "notes": ["Layers, chains or molecules can stay where the learned potential left them, with forces under the limit, so the outer atoms' moves are unsure.", "The cut breaks no bond between nearest neighbours.", "The slab is bare and stoichiometric. A learned potential (PET-OMat) chose its cut and starting positions, from which r²SCAN+rVV10 relaxed it, with its middle held. A reconstruction may have been missed.", "The remaining notes are on the crystal's structure and ground state.", "r²SCAN binds monovalent Cu in halides too weakly against divalent Cu and the metal, by 0.3 to 0.5 eV for each Cu atom in our tests against measurement. So it makes the real CuCl, CuBr and CuI unstable, and halides with less Cu too stable.", "r²SCAN+rVV10 puts Cu's and Ag's filled d levels too high, so such a compound's gap is typically 0.6 to 1.1 eV too narrow, and can close."], "values": {"surface_energy_J_per_m2": 0.11, "ionisation_energy_eV": 5.5, "electron_affinity_eV": 2.59, "ionisation_energy_hse06_eV": 6.27, "electron_affinity_hse06_eV": 2.12, "gap_at_face_eV": 2.91, "tensile_surface_stress_averaged_over_directions_N_per_m": 0.0, "outer_atoms_move_out_from_slab_middle_A": {"O": 0.02}}, "structure": {"cell": {"a": 11.494, "b": 8.53, "c": 8.085, "beta": 130.55}, "sites": [["N", "4i", 0.0831, 0, 0.7338], ["H", "4i", 0.3261, 0, 0.9474], ["H", "8j", 0.0718, 0.2435, 0.6993], ["H", "8j", 0.1738, 0.1485, 0.6328], ["H", "8j", 0.2432, 0.104, 0.0403], ["Cu", "4i", 0.0883, 0, 0.2454], ["C", "4i", 0.2342, 0, 0.9545], ["C", "4i", 0.2898, 0, 0.4607], ["C", "8j", 0.0719, 0.1414, 0.6182], ["O", "4i", 0.4201, 0, 0.5943], ["Cl", "4g", 0, 0.2106, 0]], "relaxed_in": "r²SCAN+rVV10", "starting_structure": "a measured one from the Crystallography Open Database", "slab": {"atoms": 90, "thickness_A": 18.3, "surface_cell": {"a": 7.49, "b": 7.16, "gamma": 113.1}}}, "ground_state": {"method": "r²SCAN+rVV10", "program": "dft", "energy_above_hull_meV_per_atom": 221, "magnetic_order": "none"}, "notes_on_the_results": {"notes": ["The remaining notes are on the crystal's structure and ground state.", "Its volume ends 5% smaller than in the measured structure from which it began. The calculation leaves out thermal and zero-point expansion."]}, "run_times": {"this_property": ["The learned potential PET-OMat, first guess at the structure, which DFT may not use (30 atoms): 12 s on 4 vCPUs (AMD EPYC).", "The learned potential PET-OMat, screening and relaxations of candidate slabs, 3 runs (at most 128 atoms): from 4.0 min (1 face) to 21 min (12 faces) on 16 vCPUs, summing to 30 min.", "r²SCAN+rVV10 relaxation in a fixed cell, 6 runs (cell with vacuum): from 23 s (90 atoms, 4 k-points, 5 steps) to 32 s (90 atoms, 4 k-points, 7 steps) on 16 vCPUs (AMD EPYC), summing to 2.9 min.", "r²SCAN+rVV10 single point, 11 runs: from 6 s (30 atoms, 54 k-points) to 33 s (150 atoms, 9 k-points, cell with vacuum) on 16 vCPUs (AMD EPYC), summing to 3.0 min.", "r²SCAN+rVV10 single point (30 atoms, 36 k-points): 15 s on 4 vCPUs (AMD EPYC).", "r²SCAN+rVV10 single point with band energies, 3 runs (9 k-points, cell with vacuum): from 36 s (90 atoms, bands at 20 k-points) to 80 s (150 atoms, bands at 16 k-points) on 16 vCPUs (AMD EPYC), summing to 3.0 min.", "r²SCAN+rVV10 single point with band energies, 2 runs (30 atoms, bands at 1 k-point): 13 s (3×3×3 k-mesh) and 15 s (32 k-points) on 4 vCPUs (AMD EPYC).", "HSE06 single point with band energies (30 atoms, 32 k-points, bands at 1 k-point): 30 s on 16 vCPUs (AMD EPYC).", "HSE06 single point, 3 runs (4 k-points, cell with vacuum): from 35 s (60 atoms) to 89 s (90 atoms) on 16 vCPUs (AMD EPYC), summing to 3.2 min.", "Together these used 11 vCPU-hours.", "These runs were for 3 cuts of its faces together."]}}